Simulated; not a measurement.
{"material": "amorphous La₀.₆Mg₀.₄O₁.₃ on GaN", "family": "amorphous insulators on GaN and silicon carbide", "design": {"channel": "GaN", "host": "La", "guest": "Mg", "share": 0.4, "nitrogen": 0}, "what": "one cell of amorphous La₀.₆Mg₀.₄O₁.₃", "formula": "La26Mg17O56", "method": "Quenched from the melt with the learned potential PET-MAD, which also gave the vibrations, and relaxed with its cell in r²SCAN (our DFT code). The gap with vibrations is from one snapshot, so its difference from the gap at rest is noisy. A gap is at Γ. It passes over one filled level for every 20 anions, and up to as many empty ones that are spread over fewer than ten atoms. The optical permittivity is from r²SCAN in VASP.", "check_against_measurements": {"summary": "Barriers for holes were compared with 18 photoemission values from three groups, mostly of simple oxides on GaN. A change of insulator within one group's values was 0.63 eV off, against 1.03 eV for predicting no change, but among the metal oxides alone it was hardly better than predicting no change. Barriers for electrons failed the same check (1.6 eV off, no better than no change), and oxynitrides, the interface's own dipole and the other properties are unchecked.", "properties": {"barrier for holes": {"bar": "missed, with an error in a change of 0.63 eV, where 0.5 was allowed and predicting no change gives 1.03", "least_change_taken_as_resolved": "0.65 eV"}}, "failed": {"barrier for electrons": "an error in a change of 1.63 eV, against a bar of 0.50 and 1.60 for predicting no change"}}, "known_limit": "Against 12 measured cases on GaN and SiC, ten of this method's conduction edges were within about 0.8 eV, as often high as low. MgO's was about 3 eV too low, and that of an oxide of Al and Ti 1.5 eV too high. So a change in the barrier for electrons between insulators was no better than predicting none.", "caveats": ["By our own rule, a cell is partly crystallised if its cations' strongest Bragg peak is over half a perfect crystal's. Glassy ones have 0.15 to 0.4 of it, and some lie between.", "The hybrid's gaps of these glasses can miss those of real films by about 2 eV either way. Silica's is 9.9 eV against a measured 8.9 (Afanas'ev and Stesmans, 2000), and MgO's barriers on GaN are 2.3 eV for holes and 0.1 for electrons, against a measured 1.2 and 2.8 (Supardan and colleagues, 2019)."], "quench_ps": 15.0, "partly_crystallised": false, "density_g_cm3": 5.25, "optical_permittivity_zz": 3.866, "gap_ev": {"r2scan": 3.684, "hse06": 4.666, "dielectric_dependent_pbe0": 5.474, "dielectric_dependent_pbe0_with_vibrations": 5.287}, "cations": {"La": {"anions_around": 6.423, "median_bond_angstrom": 2.463}, "Mg": {"anions_around": 4.588, "median_bond_angstrom": 2.006}}, "largest_force_left_ev_angstrom": 0.021, "structure_from_learned_potential": {"lattice_angstrom": [[11.514, 0.0, 0.0], [0.0, 11.514, 0.0], [0.0, 0.0, 11.514]], "sites_fractional": [["O", 0.4752, 0.077, 0.3114], ["La", 0.1821, 0.4357, 0.3954], ["La", 0.3314, 0.307, 0.639], ["O", 0.3521, 0.3055, 0.3434], ["O", 0.7434, 0.973, 0.3373], ["Mg", 0.9711, 0.2663, 0.3887], ["O", 0.2181, 0.7965, 0.2683], ["La", 0.6648, 0.1903, 0.3749], ["Mg", 0.1455, 0.8963, 0.1468], ["O", 0.2097, 0.9657, 0.8494], ["La", 0.3325, 0.6172, 0.6626], ["O", 0.4986, 0.02, 0.0657], ["O", 0.3137, 0.5624, 0.8612], ["O", 0.8547, 0.196, 0.2906], ["O", 0.2439, 0.4028, 0.0541], ["La", 0.417, 0.1888, 0.1517], ["O", 0.7311, 0.785, 0.1341], ["O", 0.0749, 0.5839, 0.9955], ["La", 0.9953, 0.3528, 0.6603], ["O", 0.911, 0.7491, 0.2993], ["O", 0.9338, 0.5447, 0.7144], ["La", 0.0574, 0.3844, 0.1134], ["O", 0.7313, 0.622, 0.5308], ["O", 0.7537, 0.026, 0.0999], ["Mg", 0.0712, 0.6068, 0.6368], ["O", 0.9337, 0.1637, 0.5195], ["O", 0.4335, 0.8944, 0.7494], ["O", 0.8398, 0.6927, 0.9101], ["La", 0.9247, 0.6619, 0.1238], ["Mg", 0.6544, 0.3717, 0.0854], ["La", 0.7791, 0.8889, 0.9491], ["Mg", 0.0729, 0.1183, 0.1915], ["O", 0.2196, 0.0619, 0.1227], ["O", 0.0246, 0.3673, 0.8939], ["O", 0.6855, 0.0818, 0.8418], ["O", 0.6757, 0.0859, 0.5582], ["O", 0.7791, 0.509, 0.1027], ["La", 0.8455, 0.4964, 0.8902], ["O", 0.1789, 0.4792, 0.6185], ["O", 0.5312, 0.644, 0.6702], ["O", 0.5037, 0.4856, 0.1041], ["Mg", 0.9106, 0.2397, 0.9046], ["La", 0.1644, 0.1454, 0.9117], ["O", 0.5174, 0.7731, 0.3863], ["Mg", 0.7169, 0.9323, 0.4957], ["La", 0.072, 0.7861, 0.8938], ["La", 0.0711, 0.821, 0.4101], ["O", 0.9819, 0.6717, 0.5148], ["La", 0.5354, 0.0716, 0.6942], ["Mg", 0.5624, 0.787, 0.7494], ["O", 0.5937, 0.801, 0.9092], ["La", 0.4926, 0.449, 0.3281], ["O", 0.0329, 0.1521, 0.7494], ["O", 0.9953, 0.1749, 0.0466], ["La", 0.8448, 0.0698, 0.6882], ["Mg", 0.5915, 0.7179, 0.5258], ["O", 0.2787, 0.7568, 0.5196], ["O", 0.2691, 0.3015, 0.8286], ["O", 0.6582, 0.3843, 0.4467], ["O", 0.3254, 0.5701, 0.3153], ["La", 0.8628, 0.5628, 0.3945], ["La", 0.6217, 0.4556, 0.6306], ["O", 0.1689, 0.2528, 0.5255], ["Mg", 0.8556, 0.9013, 0.2109], ["O", 0.1525, 0.9953, 0.5046], ["La", 0.2787, 0.6274, 0.1204], ["O", 0.0504, 0.5248, 0.2535], ["La", 0.6168, 0.6451, 0.0384], ["La", 0.394, 0.8838, 0.9618], ["Mg", 0.6353, 0.1086, 0.0062], ["La", 0.4322, 0.409, 0.9219], ["La", 0.573, 0.8989, 0.2316], ["La", 0.2865, 0.1177, 0.4009], ["O", 0.5377, 0.2491, 0.9887], ["O", 0.4531, 0.7503, 0.1112], ["O", 0.2222, 0.7969, 0.0259], ["Mg", 0.6655, 0.2768, 0.8492], ["La", 0.2557, 0.9088, 0.6561], ["O", 0.8197, 0.2925, 0.7616], ["O", 0.6622, 0.8441, 0.626], ["Mg", 0.8395, 0.1666, 0.1258], ["O", 0.7706, 0.2667, 0.0037], ["O", 0.104, 0.2619, 0.2794], ["O", 0.1455, 0.7347, 0.7159], ["O", 0.9743, 0.4142, 0.4664], ["La", 0.8517, 0.7481, 0.6578], ["Mg", 0.8989, 0.0424, 0.3973], ["O", 0.5299, 0.2827, 0.7265], ["O", 0.0079, 0.9847, 0.2757], ["O", 0.6411, 0.4592, 0.8726], ["Mg", 0.3489, 0.7354, 0.3682], ["O", 0.8849, 0.9214, 0.533], ["O", 0.5856, 0.2894, 0.2215], ["Mg", 0.0826, 0.1215, 0.5845], ["Mg", 0.1726, 0.4644, 0.8974], ["O", 0.3632, 0.1042, 0.5888], ["O", 0.9761, 0.8576, 0.0692], ["O", 0.4326, 0.4606, 0.5506], ["O", 0.9079, 0.9023, 0.7897]]}, "structure_after_r2scan": {"lattice_angstrom": [[11.399, -0.085, 0.203], [-0.085, 11.736, 0.002], [0.203, 0.002, 11.638]], "sites_fractional": [["O", 0.4782, 0.074, 0.3134], ["La", 0.1841, 0.427, 0.3922], ["La", 0.3193, 0.3138, 0.6672], ["O", 0.3515, 0.3007, 0.3255], ["O", 0.741, 0.9734, 0.3403], ["Mg", 0.9604, 0.2684, 0.3817], ["O", 0.2181, 0.8015, 0.2702], ["La", 0.6596, 0.1865, 0.3768], ["Mg", 0.1417, 0.8968, 0.147], ["O", 0.1989, 0.9463, 0.8465], ["La", 0.3288, 0.6073, 0.6325], ["O", 0.5086, 0.0144, 0.0661], ["O", 0.3081, 0.4841, 0.797], ["O", 0.85, 0.1895, 0.2901], ["O", 0.2392, 0.4404, 0.0405], ["La", 0.4228, 0.1777, 0.1514], ["O", 0.7287, 0.7863, 0.1368], ["O", 0.0539, 0.591, 0.9795], ["La", 0.9859, 0.3571, 0.6487], ["O", 0.9148, 0.7552, 0.2995], ["O", 0.9232, 0.5483, 0.7065], ["La", 0.0541, 0.3904, 0.108], ["O", 0.7295, 0.6192, 0.5231], ["O", 0.7619, 0.0263, 0.0978], ["Mg", 0.0678, 0.6115, 0.6354], ["O", 0.936, 0.1673, 0.516], ["O", 0.4366, 0.9064, 0.7576], ["O", 0.8304, 0.6943, 0.9181], ["La", 0.9194, 0.6683, 0.1236], ["Mg", 0.6608, 0.3732, 0.084], ["La", 0.7706, 0.8874, 0.9494], ["Mg", 0.0798, 0.1239, 0.191], ["O", 0.2212, 0.0569, 0.1135], ["O", 0.0315, 0.3747, 0.8826], ["O", 0.6927, 0.0765, 0.8434], ["O", 0.6671, 0.0856, 0.5693], ["O", 0.7871, 0.5087, 0.1117], ["La", 0.8539, 0.5019, 0.89], ["O", 0.1636, 0.4817, 0.5961], ["O", 0.5227, 0.6453, 0.6642], ["O", 0.5053, 0.4817, 0.1146], ["Mg", 0.9205, 0.2439, 0.8947], ["La", 0.1621, 0.1225, 0.9148], ["O", 0.5169, 0.7783, 0.3909], ["Mg", 0.7087, 0.9371, 0.5001], ["La", 0.0674, 0.7883, 0.8924], ["La", 0.0717, 0.8342, 0.4131], ["O", 0.9842, 0.6839, 0.5174], ["La", 0.5266, 0.0929, 0.7185], ["Mg", 0.5535, 0.7883, 0.7463], ["O", 0.5856, 0.7899, 0.9064], ["La", 0.4958, 0.441, 0.3227], ["O", 0.0265, 0.1578, 0.7515], ["O", 0.003, 0.1837, 0.0484], ["La", 0.8418, 0.0677, 0.6884], ["Mg", 0.5935, 0.7168, 0.5216], ["O", 0.2688, 0.765, 0.5167], ["O", 0.3142, 0.2309, 0.8559], ["O", 0.6539, 0.3789, 0.4439], ["O", 0.3288, 0.5737, 0.331], ["La", 0.8717, 0.5731, 0.3936], ["La", 0.6181, 0.4535, 0.6222], ["O", 0.1765, 0.2553, 0.5321], ["Mg", 0.8596, 0.9063, 0.2093], ["O", 0.1569, 0.9982, 0.516], ["La", 0.2671, 0.6319, 0.144], ["O", 0.0696, 0.5352, 0.2402], ["La", 0.616, 0.6407, 0.0408], ["La", 0.3956, 0.8799, 0.9709], ["Mg", 0.647, 0.1127, 0.0063], ["La", 0.4284, 0.3974, 0.9324], ["La", 0.5764, 0.8974, 0.2336], ["La", 0.3008, 0.1222, 0.4191], ["O", 0.5454, 0.2469, 0.9896], ["O", 0.4516, 0.7488, 0.1175], ["O", 0.2189, 0.788, 0.03], ["Mg", 0.67, 0.2913, 0.8562], ["La", 0.2628, 0.9045, 0.6584], ["O", 0.8189, 0.3024, 0.7616], ["O", 0.6627, 0.8354, 0.6227], ["Mg", 0.8438, 0.1682, 0.1245], ["O", 0.7793, 0.2659, 0.0023], ["O", 0.0968, 0.2711, 0.2714], ["O", 0.1607, 0.7141, 0.7291], ["O", 0.9683, 0.4145, 0.4547], ["La", 0.844, 0.751, 0.6553], ["Mg", 0.8965, 0.0452, 0.3968], ["O", 0.5363, 0.2995, 0.7365], ["O", 0.0123, 0.9904, 0.2758], ["O", 0.6445, 0.4612, 0.9003], ["Mg", 0.3488, 0.7411, 0.3696], ["O", 0.881, 0.9277, 0.5319], ["O", 0.5929, 0.2819, 0.2191], ["Mg", 0.0823, 0.1259, 0.5867], ["Mg", 0.162, 0.4889, 0.8917], ["O", 0.369, 0.114, 0.5984], ["O", 0.9756, 0.8622, 0.0697], ["O", 0.4288, 0.4447, 0.5477], ["O", 0.9026, 0.8984, 0.7867]]}, "run_times": ["r²SCAN and HSE06 on the channel's crystal in our DFT code (4 atoms): 11 s on 16 vCPUs (Intel Xeon).", "melt, quench and vibrations of the glass with PET-MAD, 6 runs (99 atoms): 1,630 to 2,164 s each on 4 vCPUs (AMD EPYC).", "r²SCAN relaxation of the glass in our DFT code, 6 runs (99 atoms): 138 to 864 s each on 16 vCPUs (AMD EPYC, Intel Xeon).", "levels of the glass in our DFT code, once with HSE06 and twice with dielectric-dependent PBE0, 6 runs (99 atoms): 284 to 482 s each on 16 vCPUs (AMD EPYC, Intel Xeon).", "melt and quench of the insulator on the channel with PET-MAD, 10 runs (285 atoms): 633 to 2,396 s each on 16 vCPUs (AMD EPYC, Intel Xeon).", "r²SCAN relaxation of the stack in our DFT code, 10 runs (375 atoms): 370 to 866 s each on 16 vCPUs (AMD EPYC, Intel Xeon)."]}